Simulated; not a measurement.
{"material": "amorphous Ge₂₃Sb₂₂In₆Se₄₉", "nominal_atomic_percent": {"Ge": 23.0, "In": 6.0, "Sb": 22.0, "Se": 49.0}, "how_its_cells_were_made": "A learned potential (a NEP) cooled 6 melts of about 100 atoms (starting temperature 1200 K) at 0.7 K/ps, under 0.3 GPa, and another, PET-MAD, annealed them. VASP, in r²SCAN+rVV10 without spin, then relaxed each glass's atoms and volume at 0 K. The melts were cooled under a load, which was chosen to bring six trial glasses near their measured densities. So fast a quench leaves more disorder than a real glass has, and the composition may really crystallise or unmix.", "cell": "Number 1 of 6. One cell's values scatter about the glass's.", "atoms_in_the_cell": {"Ge": 23, "In": 6, "Sb": 22, "Se": 49}, "structure": {"method": "A learned potential's quench, last relaxed in r²SCAN+rVV10 by our DFT code.", "cubic_cell_side_angstrom": 14.185, "positions_angstrom": {"Ge": [[5.69, 5.4, 6.56], [4.33, 0.13, 4.95], [12.49, 4.3, 7.56], [9.4, 8.62, 0.62], [2.6, 11.17, 11.82], [4.76, 9.96, 11.77], [8.39, 9.69, 2.7], [5.17, 2.86, 3.4], [8.64, 3.04, 5.64], [4.88, 13.57, 7.43], [9.68, 0.98, 8.16], [6.78, 4.33, 4.59], [7.81, 6.15, 3.26], [10.39, 2.8, 3.78], [12.24, 10.37, 2.47], [1.2, 12.71, 0.81], [10.7, 7.16, 5.38], [9.49, 12.69, 8.65], [1.47, 11.56, 5.98], [1.84, 4.38, 10.36], [6.57, 3.07, 0.07], [3.58, 5.99, 9.27], [9.08, 3.61, 8.07]], "In": [[12.0, 11.59, 6.0], [4.24, 9.81, 7.67], [0.08, 8.14, 9.51], [12.32, 5.39, 11.03], [8.39, 13.11, 4.9], [13.51, 12.23, 9.31]], "Sb": [[7.19, 12.73, 10.05], [8.61, 9.03, 12.22], [11.46, 9.3, 12.09], [1.38, 1.94, 8.37], [5.38, 8.21, 1.01], [13.58, 7.12, 5.25], [3.05, 13.8, 11.27], [13.77, 5.52, 1.85], [0.4, 0.56, 5.9], [6.22, 6.65, 9.74], [8.72, 0.47, 1.23], [12.92, 2.9, 5.24], [12.41, 3.19, 0.78], [1.99, 6.24, 0.37], [12.33, 13.63, 1.03], [4.5, 10.55, 3.99], [8.22, 11.82, 12.59], [11.8, 7.31, 0.02], [0.39, 8.59, 13.93], [0.7, 4.74, 4.33], [6.17, 2.11, 11.03], [1.75, 2.63, 14.1]], "Se": [[0.07, 9.13, 2.28], [7.3, 6.34, 0.91], [10.48, 5.59, 7.48], [0.46, 10.45, 11.03], [4.6, 3.73, 1.22], [2.91, 12.15, 8.11], [2.63, 9.34, 5.49], [6.05, 0.66, 3.24], [10.64, 0.69, 13.68], [11.06, 11.86, 10.23], [3.31, 3.45, 12.11], [5.93, 11.12, 6.07], [6.63, 4.24, 8.53], [11.65, 7.76, 9.92], [10.26, 0.25, 3.46], [6.32, 0.86, 13.38], [13.9, 1.39, 2.07], [9.47, 11.28, 6.63], [6.46, 7.56, 7.32], [0.65, 0.24, 10.37], [7.06, 4.25, 12.26], [10.79, 5.19, 13.08], [3.17, 2.28, 4.58], [4.56, 7.73, 12.73], [5.76, 11.43, 13.4], [3.42, 7.16, 2.39], [12.54, 13.91, 7.32], [8.54, 0.97, 10.47], [13.26, 12.1, 3.8], [0.57, 6.27, 11.54], [6.08, 9.88, 9.78], [13.77, 10.24, 7.49], [3.89, 1.56, 8.38], [2.54, 10.75, 0.0], [10.58, 9.54, 3.95], [14.18, 6.05, 7.59], [8.5, 3.1, 1.49], [2.99, 12.69, 3.76], [10.87, 10.83, 0.57], [12.37, 3.18, 9.63], [7.16, 8.22, 4.22], [2.77, 8.26, 9.33], [10.19, 5.81, 3.33], [7.32, 11.87, 2.89], [7.69, 0.91, 6.54], [13.73, 2.7, 12.76], [3.38, 5.37, 6.92], [13.69, 12.76, 13.23], [2.8, 0.15, 13.86]]}}, "density": {"method": "The volume that VASP's r²SCAN+rVV10 gave after the learned potential's quench.", "known_error": "It was about 4% under the measured density in 32 chalcogenide glasses and films.", "g_per_cm3": 5.18}, "thermal_conductivity": {"method": "Calculated by the harmonic theory of Allen and Feldman, in r²SCAN+rVV10 without spin, by our plane-wave PAW DFT code. That relaxed the cell's atoms again at its volume, to 0.003 eV/Å, and found its force constants by perturbation theory, at 300 eV and Γ. They were interpolated to 4×4×4 wavevectors. The long-ranged forces of the Born charges are left out in this cell, where the filled and empty levels at that k-point, which may be a defect's, lie within 0.5 eV, and the levels there are smeared by 0.05 eV. A mode's diffusivity sums its couplings to the others by the heat flux, and we gave that sum's delta function a Gaussian's standard deviation of 0.39 meV, which is four spacings of the lower half of the modes. The modes have Bose–Einstein statistics, and the structure is frozen at every temperature. Anharmonicity, the long free paths of sound waves, any electrons' heat and a film's interfaces are left out.", "known_error": "It usually reads low, and it failed its check on changes. For about 35 chalcogenide glasses and films at room temperature, it gave a median of about 0.75 of the measured value, and 0.6 to 1.15 for eight in ten. Most bulk selenides read about 0.7, as did Ge₂Sb₂Te₅, the best-measured film, while one laboratory's films and two Te-rich glasses mostly read high. It followed the changes among bulk Ge–Ga–Se glasses, but among like tellurides it did worse than assuming none. Other temperatures are unchecked, and many such glasses soften or crystallise below 600 K.", "at_300_k_w_per_m_k": 0.165, "along_x_y_and_z_at_300_k_w_per_m_k": [0.156, 0.18, 0.158], "by_temperature_w_per_m_k": {"100 K": 0.149, "150 K": 0.158, "200 K": 0.162, "250 K": 0.164, "300 K": 0.165, "400 K": 0.166, "500 K": 0.166, "600 K": 0.166}}, "run_times": ["r²SCAN+rVV10 relaxation, perturbation theory and Allen–Feldman sums in our DFT code (100 atoms): 877 s on 16 vCPUs (AMD EPYC)."]}